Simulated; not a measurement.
{"formula": "Ba3Al2Bi4", "space_group": "C2/c", "property": "refractive index and optical absorption", "method": {"name": "r²SCAN+rVV10 by independent particles, moved to HSE06's gap, without excitons, local fields, phonons or spin–orbit coupling", "program": "dft", "known_error": "In our test on PbTe, whose gap spin–orbit coupling nearly closes, this method falsely made it a solar cell of 28% efficiency."}, "notes": ["If p, d or f levels of Bi form a band edge, spin–orbit coupling mixes them, which can shrink the spread between polarisations.", "The onsets share the error of HSE06's gap. In our tests on 56 compounds of Tl, Pb or Bi, HSE06 without spin–orbit coupling missed the measured gap by 0.5 eV on average, and was usually too wide.", "The remaining notes are on the crystal's structure and ground state.", "The ground state's two gaps alone don't show whether spin–orbit coupling has inverted the bands.", "Without spin–orbit coupling, the gap in r²SCAN+rVV10 of a compound of Pb, Bi or Po can be far wider than the real one, as it is in PbTe and Bi₂Te₃.", "With spin–orbit coupling a gap in r²SCAN+rVV10 is usually too narrow, unless the bands are inverted, so it needn't be nearer the real one than the gap without."], "caution": "Some of these results are doubtful; see the notes after them.", "values": {"refractive_index_at_long_wavelengths": 3.48, "electronic_permittivity": 12.1, "refractive_index_at_589_nm": 4.26, "refractive_index_at_589_nm_by_polarisation": {"at 7° from a": 4.15, "along b": 4.27, "nearly perpendicular to the ab plane": 4.36}, "birefringence_at_long_wavelengths": 0.176, "birefringence_at_589_nm": 0.212, "abbe_number": null, "onset_of_direct_absorption_at_1_per_μm_eV": 1.22, "onset_above_band_gap_eV": 0.43, "onset_of_direct_absorption_at_10_per_μm_eV": 1.61, "direct_absorption_at_589_nm_per_μm": 30, "efficiency_of_an_ideal_solar_cell_0.5_μm_thick_by_direct_absorption_percent": 21.0}, "structure": {"cell": {"a": 15.232, "b": 11.763, "c": 7.589, "beta": 90.78}, "sites": [["Ba", "4e", 0, 0.0995, 0.25], ["Ba", "8f", 0.125, 0.3744, 0.5438], ["Al", "8f", 0.2057, 0.1227, 0.9296], ["Bi", "8f", 0.1155, 0.3228, 0.029], ["Bi", "8f", 0.1589, 0.0838, 0.5816]], "relaxed_in": "r²SCAN+rVV10", "starting_structure": "a guess, made by putting other elements into a known structure and scaling its cell"}, "ground_state": {"method": "r²SCAN+rVV10", "program": "dft", "energy_above_hull_meV_per_atom": 30, "magnetic_order": "none"}, "notes_on_the_results": {"notes": ["Spin–orbit coupling takes much of HSE06's gap, so this spectrum, which lacks it, may be far from the real one.", "Every transition is moved up by 0.11 eV, which makes the least direct gap 0.79 eV, as in HSE06. That is also its band gap.", "The transition across r²SCAN+rVV10's least direct gap, at Γ, is allowed: its Kane energy 2|p|²/m is 1.54 eV, as a mean over polarisations.", "Direct absorption that is under 1 per μm, but can still matter in a thick piece, begins at the least direct gap of 0.79 eV.", "Some polarisation reaches 1 per μm at 0.83 eV, and at 1.29 eV all of them do, a spread of 0.47 eV. The first polarisation lies at 21° from c and the last at 15° from a, 83° apart. In between, the strongest absorption falls back to 1.6 per μm, at 1.12 eV.", "Up to 8 eV, the mean ε₂, smoothed by 0.1 eV, has a peak of 16 at 3.0 eV.", "Light of 589 nm lies above the direct gap, so the index there is the real part of a complex one, which we haven't tested and which can change fast with the wavelength. The mean index doesn't rise from 656 nm to 486, where it is 4.29 and 3.86, so it has no Abbe number.", "Sunlight (AM1.5G) offers 55.1 mA/cm² above the band gap of 0.79 eV, of which a film 500 nm thick on a mirror, with no reflection at its front, absorbs 45.4. With only the radiative loss of a perfect absorber with that gap, a film's efficiency would be 21.0%.", "Spin–orbit coupling, which is left out, narrows the least direct gap by 0.47 eV, and may move the onsets by as much. A solar cell's efficiency could be far from this one.", "Spin–orbit coupling may invert these bands, which would make this spectrum's edge false."]}, "run_times": {"this_property": ["HSE06 single point with band energies (18 atoms, 16 k-points, bands at 1 k-point): 24 s on 32 vCPUs (AMD EPYC).", "r²SCAN+rVV10 single point with independent-particle optics (18 atoms, 54 k-points, 240 bands, k·p interpolation between the k-points): 58 s on 16 vCPUs (AMD EPYC).", "r²SCAN+rVV10 single point with independent-particle optics (18 atoms, 54 k-points, 1 k-point for the optics, 61 empty bands): 36 s on 16 vCPUs (AMD EPYC).", "Together these used 38 vCPU-minutes."]}}